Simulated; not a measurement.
{"formula": "Zr2Mn5B4", "space_group": "Fmmm", "property": "magnetic moments under pressure", "method": {"name": "r²SCAN, from cells of slightly less and more volume with the shape and atoms relaxed, at 0 K", "program": "dft", "known_error": "In our tests of r²SCAN on three strongly magnetic metals, the net moment's fall with pressure was within 12% of the measured one in two of them, but three times too small in YFe₂, and in 29 crystals whose d ln m/d ln V was 1 or more, another meta-GGA found no magnetic order in half, and typically differed by a factor of two in the rest."}, "notes": ["r²SCAN can give V, Cr or Mn moments that are too large, or that the real metal lacks, and may then make it far too soft. In one test, on ten metals in which a third or more of the atoms were of those elements and had at least 1 μB, three bulk moduli were 24 to 43% below the measured ones, and the rest within 18%.", "The remaining notes are on the crystal's structure and ground state.", "r²SCAN can give a metal moments that are too large, or that the real one lacks, and can choose the wrong order.", "r²SCAN's large moments on Mn made several metals' volumes over 5% too large in our tests."], "caution": "The crystal's structure or ground state is in some doubt; see the notes after the results.", "values": {"log_moment_slope_with_log_volume": 2.48, "hydrostatic_bulk_modulus_GPa": 161}, "structure": {"cell": {"a": 4.841, "b": 9.208, "c": 11.358}, "sites": [["Zr", "8i", 0, 0, 0.3573], ["Mn", "4a", 0, 0, 0], ["Mn", "8e", 0.25, 0.25, 0], ["Mn", "8f", 0.25, 0.25, 0.25], ["B", "16m", 0, 0.1194, 0.1445]], "relaxed_in": "r²SCAN", "starting_structure": "a guess, made by putting other elements into a known structure and scaling its cell"}, "ground_state": {"method": "r²SCAN", "program": "dft", "energy_above_hull_meV_per_atom": 226, "magnetic_order": "antiferromagnetic"}, "notes_on_the_results": {"notes": ["With 2% less and more volume (steps of 0.02 in ln V), and the shape and atoms relaxed, in the same magnetic order, the pressure changes by +3.42 and −3.02 GPa, which is a bulk modulus of 161 GPa. Each 1% of volume changes a by 0.37%, b by 0.19% and c by 0.44%.", "The integral of the spin density's size, which is 1.11 μB per atom, changes by −4.87% when squeezed and by +5.04% when stretched, so d ln m/d ln V is 2.48.", "The remaining notes are on the crystal's structure and ground state.", "The crystal's relaxation moved far from the starting structure."]}, "run_times": {"this_property": ["r²SCAN relaxation in a fixed cell, 8 runs (22 atoms, 360 k-points, spin-polarised): from 71 s (4 steps) to 3.0 min (5 steps) on 16 vCPUs (Intel Xeon), summing to 15 min."]}}